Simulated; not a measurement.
{"material": "amorphous Y₀.₉B₀.₁O₁.₅ on 4H-SiC", "family": "amorphous insulators on GaN and silicon carbide", "design": {"channel": "4H-SiC", "host": "Y", "guest": "B", "share": 0.1, "nitrogen": 0}, "what": "one cell of amorphous Y₀.₉B₀.₁O₁.₅", "formula": "Y36B4O60", "method": "Quenched from the melt with the learned potential PET-MAD, which also gave the vibrations, and relaxed with its cell in r²SCAN (our DFT code). The gap with vibrations is from one snapshot, so its difference from the gap at rest is noisy. A gap is at Γ. It passes over one filled level for every 20 anions, and up to as many empty ones that are spread over fewer than ten atoms. The optical permittivity is from r²SCAN in VASP.", "check_against_measurements": {"summary": "Barriers for holes were compared with 18 photoemission values from three groups, mostly of simple oxides on GaN. A change of insulator within one group's values was 0.63 eV off, against 1.03 eV for predicting no change, but among the metal oxides alone it was hardly better than predicting no change. Barriers for electrons failed the same check (1.6 eV off, no better than no change), and oxynitrides, the interface's own dipole and the other properties are unchecked.", "properties": {"barrier for holes": {"bar": "missed, with an error in a change of 0.63 eV, where 0.5 was allowed and predicting no change gives 1.03", "least_change_taken_as_resolved": "0.65 eV"}}, "failed": {"barrier for electrons": "an error in a change of 1.63 eV, against a bar of 0.50 and 1.60 for predicting no change"}}, "known_limit": "Against 12 measured cases on GaN and SiC, ten of this method's conduction edges were within about 0.8 eV, as often high as low. MgO's was about 3 eV too low, and that of an oxide of Al and Ti 1.5 eV too high. So a change in the barrier for electrons between insulators was no better than predicting none.", "caveats": ["By our own rule, a cell is partly crystallised if its cations' strongest Bragg peak is over half a perfect crystal's. Glassy ones have 0.15 to 0.4 of it, and some lie between.", "The hybrid's gaps of these glasses can miss those of real films by about 2 eV either way. Silica's is 9.9 eV against a measured 8.9 (Afanas'ev and Stesmans, 2000), and MgO's barriers on GaN are 2.3 eV for holes and 0.1 for electrons, against a measured 1.2 and 2.8 (Supardan and colleagues, 2019)."], "quench_ps": 13.8, "partly_crystallised": false, "density_g_cm3": 4.882, "optical_permittivity_zz": 3.713, "gap_ev": {"r2scan": 4.333, "hse06": 5.34, "dielectric_dependent_pbe0": 6.25, "dielectric_dependent_pbe0_with_vibrations": 5.923}, "cations": {"B": {"anions_around": 3.25, "median_bond_angstrom": 1.381}, "Y": {"anions_around": 6.389, "median_bond_angstrom": 2.295}}, "largest_force_left_ev_angstrom": 0.039, "structure_from_learned_potential": {"lattice_angstrom": [[11.362, 0.0, 0.0], [0.0, 11.362, 0.0], [0.0, 0.0, 11.362]], "sites_fractional": [["O", 0.4375, 0.23, 0.6889], ["Y", 0.9725, 0.1184, 0.3691], ["Y", 0.2066, 0.5125, 0.8307], ["Y", 0.3557, 0.3111, 0.0386], ["O", 0.5636, 0.8074, 0.2017], ["O", 0.3836, 0.1553, 0.8812], ["O", 0.8131, 0.4046, 0.993], ["Y", 0.2765, 0.0044, 0.7798], ["Y", 0.9613, 0.2707, 0.9171], ["Y", 0.6796, 0.7766, 0.0033], ["O", 0.0281, 0.9257, 0.0568], ["O", 0.8593, 0.4765, 0.4527], ["Y", 0.1441, 0.7818, 0.9798], ["Y", 0.4793, 0.7516, 0.763], ["O", 0.8426, 0.1529, 0.0075], ["O", 0.3854, 0.4248, 0.5252], ["O", 0.3602, 0.5996, 0.7119], ["O", 0.6537, 0.0585, 0.6682], ["Y", 0.6921, 0.2617, 0.0407], ["O", 0.0573, 0.6875, 0.1209], ["Y", 0.9261, 0.5537, 0.0725], ["B", 0.5612, 0.5118, 0.9847], ["O", 0.5061, 0.8299, 0.9316], ["O", 0.7117, 0.9191, 0.8733], ["O", 0.113, 0.6765, 0.83], ["Y", 0.218, 0.6899, 0.2461], ["O", 0.2362, 0.4623, 0.0277], ["Y", 0.7004, 0.0035, 0.2607], ["O", 0.2564, 0.9423, 0.9604], ["Y", 0.1474, 0.0798, 0.0495], ["O", 0.3615, 0.9511, 0.476], ["O", 0.5668, 0.5407, 0.8646], ["Y", 0.9838, 0.7342, 0.6985], ["O", 0.6657, 0.4388, 0.6602], ["O", 0.0505, 0.4465, 0.9315], ["O", 0.8994, 0.9171, 0.716], ["O", 0.1892, 0.151, 0.6986], ["Y", 0.4021, 0.8701, 0.0874], ["O", 0.077, 0.7882, 0.3383], ["O", 0.7837, 0.9003, 0.1077], ["O", 0.2972, 0.7189, 0.071], ["Y", 0.4779, 0.8155, 0.3826], ["Y", 0.7371, 0.8902, 0.6067], ["O", 0.3381, 0.3328, 0.2332], ["Y", 0.0268, 0.0537, 0.664], ["O", 0.6203, 0.9423, 0.4465], ["B", 0.4742, 0.1019, 0.158], ["O", 0.6414, 0.7342, 0.6725], ["O", 0.0977, 0.0267, 0.4771], ["B", 0.3891, 0.2421, 0.7992], ["O", 0.0498, 0.413, 0.137], ["O", 0.3073, 0.8797, 0.2566], ["Y", 0.7742, 0.5015, 0.8273], ["O", 0.8792, 0.3206, 0.7526], ["O", 0.1222, 0.1391, 0.24], ["O", 0.0976, 0.6834, 0.5564], ["O", 0.6092, 0.2431, 0.4899], ["O", 0.3193, 0.7081, 0.4247], ["O", 0.1502, 0.2709, 0.0128], ["Y", 0.2463, 0.2755, 0.5772], ["O", 0.8718, 0.9611, 0.3337], ["O", 0.446, 0.9419, 0.7179], ["O", 0.5298, 0.3993, 0.0203], ["O", 0.5981, 0.5945, 0.0636], ["O", 0.3584, 0.1902, 0.4498], ["Y", 0.572, 0.0407, 0.8492], ["Y", 0.2901, 0.0642, 0.3232], ["Y", 0.9733, 0.6379, 0.4082], ["Y", 0.5005, 0.0731, 0.5407], ["O", 0.1452, 0.8984, 0.6849], ["Y", 0.469, 0.3331, 0.3759], ["Y", 0.6522, 0.6071, 0.2507], ["O", 0.5, 0.0924, 0.2753], ["Y", 0.1866, 0.8554, 0.4938], ["O", 0.8733, 0.2116, 0.5322], ["Y", 0.7564, 0.3147, 0.3891], ["O", 0.8523, 0.7423, 0.5265], ["O", 0.3508, 0.3552, 0.8289], ["Y", 0.7236, 0.6002, 0.5547], ["Y", 0.9397, 0.8343, 0.204], ["O", 0.6269, 0.4191, 0.2927], ["Y", 0.8779, 0.9834, 0.9374], ["O", 0.3556, 0.1015, 0.1251], ["O", 0.8264, 0.6579, 0.9378], ["O", 0.8887, 0.5613, 0.6865], ["O", 0.1477, 0.5352, 0.3587], ["O", 0.5629, 0.1012, 0.0752], ["O", 0.7872, 0.1822, 0.2632], ["Y", 0.9688, 0.3923, 0.5963], ["O", 0.8431, 0.6482, 0.2352], ["O", 0.0326, 0.09, 0.8698], ["O", 0.153, 0.4363, 0.6573], ["Y", 0.7163, 0.2392, 0.6716], ["Y", 0.1548, 0.3539, 0.2825], ["B", 0.1242, 0.4018, 0.0312], ["O", 0.0924, 0.2948, 0.4553], ["Y", 0.4796, 0.4413, 0.7015], ["O", 0.5935, 0.6574, 0.4215], ["O", 0.6491, 0.2223, 0.8555], ["Y", 0.2533, 0.569, 0.5326]]}, "structure_after_r2scan": {"lattice_angstrom": [[11.292, 0.027, 0.29], [0.027, 11.542, -0.556], [0.29, -0.556, 11.005]], "sites_fractional": [["O", 0.387, 0.1946, 0.7008], ["Y", 0.9802, 0.1046, 0.375], ["Y", 0.2169, 0.5476, 0.8597], ["Y", 0.3728, 0.3334, 0.0477], ["O", 0.5656, 0.8681, 0.1761], ["O", 0.3289, 0.1759, 0.9086], ["O", 0.7693, 0.4636, 0.0197], ["Y", 0.2667, 0.0246, 0.7778], ["Y", 0.0085, 0.2637, 0.8844], ["Y", 0.6897, 0.8093, 0.998], ["O", 0.0468, 0.9555, 0.1194], ["O", 0.8675, 0.4487, 0.4266], ["Y", 0.1231, 0.8186, 0.9594], ["Y", 0.4616, 0.7641, 0.7184], ["O", 0.859, 0.2229, 0.0001], ["O", 0.3883, 0.4045, 0.5344], ["O", 0.3662, 0.5908, 0.7285], ["O", 0.6612, 0.0508, 0.6653], ["Y", 0.6839, 0.2925, 0.0311], ["O", 0.0536, 0.7117, 0.0962], ["Y", 0.9299, 0.5771, 0.0423], ["B", 0.5519, 0.5487, 0.9927], ["O", 0.5263, 0.8499, 0.9008], ["O", 0.7252, 0.9938, 0.9434], ["O", 0.0829, 0.6744, 0.8329], ["Y", 0.2093, 0.6478, 0.1881], ["O", 0.2406, 0.4796, 0.0585], ["Y", 0.6866, 0.9898, 0.2754], ["O", 0.2683, 0.9431, 0.9471], ["Y", 0.1775, 0.0939, 0.0624], ["O", 0.3591, 0.9366, 0.4566], ["O", 0.5648, 0.541, 0.8679], ["Y", 0.9568, 0.7155, 0.6995], ["O", 0.6629, 0.4306, 0.6428], ["O", 0.0641, 0.4437, 0.9478], ["O", 0.8878, 0.8957, 0.6912], ["O", 0.1289, 0.1774, 0.7177], ["Y", 0.4035, 0.8452, 0.0649], ["O", 0.0906, 0.7553, 0.3345], ["O", 0.806, 0.8933, 0.1334], ["O", 0.2768, 0.7077, 0.9939], ["Y", 0.479, 0.7838, 0.3695], ["Y", 0.7531, 0.8782, 0.5549], ["O", 0.3449, 0.3117, 0.2363], ["Y", 0.0156, 0.0245, 0.6649], ["O", 0.6038, 0.9212, 0.4379], ["B", 0.4735, 0.111, 0.1539], ["O", 0.6329, 0.7368, 0.6347], ["O", 0.1086, 0.0071, 0.4718], ["B", 0.354, 0.2439, 0.8152], ["O", 0.0506, 0.4695, 0.1682], ["O", 0.3339, 0.7819, 0.2432], ["Y", 0.7598, 0.5007, 0.8196], ["O", 0.8757, 0.3289, 0.7601], ["O", 0.1367, 0.1449, 0.2556], ["O", 0.0934, 0.6653, 0.5549], ["O", 0.618, 0.2198, 0.483], ["O", 0.3587, 0.7228, 0.5287], ["O", 0.1458, 0.2931, 0.0606], ["Y", 0.236, 0.2763, 0.5905], ["O", 0.8558, 0.9504, 0.3904], ["O", 0.4369, 0.9574, 0.7104], ["O", 0.5241, 0.4511, 0.0536], ["O", 0.5773, 0.6484, 0.0643], ["O", 0.3583, 0.1732, 0.455], ["Y", 0.5764, 0.0455, 0.8523], ["Y", 0.2777, 0.0461, 0.3396], ["Y", 0.9896, 0.6015, 0.3859], ["Y", 0.4925, 0.057, 0.547], ["O", 0.1473, 0.8992, 0.6902], ["Y", 0.4776, 0.3006, 0.372], ["Y", 0.672, 0.5511, 0.2042], ["O", 0.5313, 0.1189, 0.2605], ["Y", 0.1935, 0.8248, 0.4946], ["O", 0.8746, 0.2136, 0.5203], ["Y", 0.7679, 0.2886, 0.3679], ["O", 0.8547, 0.7116, 0.4973], ["O", 0.3444, 0.3629, 0.8388], ["Y", 0.7181, 0.5848, 0.5278], ["Y", 0.945, 0.8258, 0.2369], ["O", 0.6452, 0.3662, 0.2526], ["Y", 0.8834, 0.0461, 0.0412], ["O", 0.3673, 0.0476, 0.1469], ["O", 0.8231, 0.6737, 0.9082], ["O", 0.8691, 0.5515, 0.6667], ["O", 0.1931, 0.5275, 0.3567], ["O", 0.5168, 0.1671, 0.056], ["O", 0.8305, 0.1391, 0.245], ["Y", 0.9674, 0.3895, 0.5939], ["O", 0.8499, 0.641, 0.2252], ["O", 0.0462, 0.07, 0.9075], ["O", 0.1514, 0.443, 0.6709], ["Y", 0.719, 0.2323, 0.6616], ["Y", 0.1573, 0.3465, 0.2793], ["B", 0.123, 0.4213, 0.0601], ["O", 0.0993, 0.294, 0.4583], ["Y", 0.4797, 0.4358, 0.7098], ["O", 0.5983, 0.6247, 0.3763], ["O", 0.6207, 0.2515, 0.8441], ["Y", 0.2609, 0.5595, 0.5457]]}, "run_times": ["r²SCAN and HSE06 on the channel's crystal in our DFT code (8 atoms): 8 s on 16 vCPUs (Intel Xeon).", "melt, quench and vibrations of the glass with PET-MAD, 6 runs (100 atoms): 1,810 to 1,949 s each on 4 vCPUs (AMD EPYC).", "r²SCAN relaxation of the glass in our DFT code, 6 runs (100 atoms): 137 to 576 s each on 16 vCPUs (Intel Xeon).", "levels of the glass in our DFT code, once with HSE06 and twice with dielectric-dependent PBE0, 6 runs (100 atoms): 255 to 721 s each on 16 vCPUs (Intel Xeon).", "melt and quench of the insulator on the channel with PET-MAD, 10 runs (275 atoms): 1,012 to 1,411 s each on 16 vCPUs (AMD EPYC, Intel Xeon).", "r²SCAN relaxation of the stack in our DFT code, 10 runs (371 atoms): 254 to 728 s each on 16 vCPUs (Intel Xeon)."]}